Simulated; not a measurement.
{"formula": "MnCo5", "space_group": "C2/m", "property": "plasma frequency and Fermi velocity", "method": {"name": "r²SCAN", "program": "The DFT code and BoltzTraP2 26.3.1", "known_error": "In our tests on 28 metals, its plasma frequencies missed the measured ones by 13% in the median and were mostly too high, most of all in the magnets Fe and FeSn, at 1.7 and 2.6 times the measured."}, "notes": ["BoltzTraP2 interpolated the bands from 853 irreducible k-points. The sums over the Fermi surface are at 300 K, without spin–orbit coupling. The plasma frequency is Drude's, unscreened. All electrons are taken to have one mean free path λ, which isn't calculated. Correlations that make electrons heavier are left out.", "These are the figures of the magnetic order that is given, and can change much with that order.", "The remaining notes are on the crystal's structure and ground state.", "r²SCAN puts the magnetic metals Cr, Fe and Co too low in energy beside many of their compounds, so one that has been made can seem unstable, most of all where that element is among its competing phases.", "r²SCAN can give a metal moments that are too large, or that the real one lacks, and can choose the wrong order."], "values": {"plasma_frequency_eV": 6.12, "rms_fermi_velocity_1e5_m_per_s": 4.53, "resistivity_times_mean_free_path_1e-16_ohm_m2": 8.02, "lowest_plasma_frequency_eV": 5.99, "highest_plasma_frequency_eV": 6.23, "resistivity_times_mean_free_path_along_best_axis_1e-16_ohm_m2": 7.04, "resistivity_times_mean_free_path_along_worst_axis_1e-16_ohm_m2": 9.28, "spin_polarisation_of_current_percent": 60}, "structure": {"cell": {"a": 8.964, "b": 2.822, "c": 5.687, "beta": 108.46}, "sites": [["Mn", "2a", 0, 0, 0], ["Co", "2c", 0, 0, 0.5], ["Co", "4i", 0.3286, 0, 0.1707], ["Co", "4i", 0.3335, 0, 0.6614]], "relaxed_in": "r²SCAN", "starting_structure": "a calculated one from the Alexandria database"}, "ground_state": {"method": "r²SCAN", "program": "dft", "energy_above_hull_meV_per_atom": 2, "magnetic_order": "ferromagnetic"}, "notes_on_the_results": {"notes": ["The plasma frequency is 6.23 eV at 2° from [10−1], 6.13 at 25° from [101] and 5.99 along b, with a root mean square of 6.12.", "The resistivity times λ is 7.04 × 10⁻¹⁶ Ω m² along b, 8.04 at 15° from c and 9.28 at 15° from the normal to the bc plane, with a harmonic mean of 8.02.", "The mean plasma frequency is 5.48 eV for the majority spin and 2.72 eV for the minority spin, which add in squares. In these sums the two spins have 0.15 and 0.65 states per eV and atom, with root-mean-square velocities of 9.45 and 2.23 × 10⁵ m/s. With one relaxation time, the current's spin polarisation is 60%, in favour of the majority spin.", "The remaining notes are on the crystal's structure and ground state.", "The crystal's relaxation began in space group Cm with 6 atoms in the primitive cell, and ended within 0.03 Å of the higher symmetry of space group C2/m."]}, "run_times": {"this_property": ["r²SCAN single point with band energies, 4 runs (6 atoms, 1,536 k-points, spin-polarised): from 30 s (bands at 427 k-points) to 40 s (bands at 426 k-points) on 16 vCPUs (Intel Xeon), summing to 2.3 min.", "BoltzTraP2, band interpolation and Boltzmann transport, 2 runs (6 atoms): 26 s (12 bands, 314 irreducible k-points) and 34 s (13 bands, 853 irreducible k-points) on 4 vCPUs (AMD EPYC).", "Together these used 40 vCPU-minutes."]}}